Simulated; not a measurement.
{"material": "amorphous Mg₁O₀.₈₆N₀.₁ on SiGe", "family": "amorphous insulators on silicon, germanium and other cubic channels", "design": {"channel": "SiGe", "host": "Mg", "guest": null, "share": 0.2, "nitrogen": 0.1}, "what": "one periodic stack of amorphous Mg₁O₀.₈₆N₀.₁ and SiGe(001), with two interfaces", "formula": "Mg81Ge44N10O82Si44", "method": "A stack is periodic, with two abrupt interfaces on SiGe(001), and has no native oxide, interlayer, hydrogen or fixed charge. The insulator has just enough extra anions to take the electrons of the faces' cut bonds. The channel is an unstrained, ordered cell of eight atoms, and not a random alloy. The insulator was melted and quenched between the faces by the learned potential PET-MAD, with every mass set to 25 u, under restraints that keep the channel whole, its back bonds free of anions, the anions apart and the film unpolarised. Then r²SCAN relaxed it for up to about eight steps at one k-point, with the channel's inner planes held, and lined up the two sides by the potentials at their atoms. The insulator's edges are medians over 6 cells of the glass alone, which PET-MAD quenched and r²SCAN relaxed. They are from PBE0 with 1/ε∞ of exact exchange, in one snapshot of PET-MAD's zero-point and 300 K vibrations. The channel's edges are HSE06's at r²SCAN's lattice, with the valence edge raised as spin–orbit coupling raises r²SCAN's. The code is our DFT code, but for the channel's lattice and spin–orbit shift and the glass's ε∞, which are VASP's.", "check_against_measurements": {"summary": "This method failed its check, against internal photoemission from one group on 12 channels and photoemission from seven groups on silicon. Between channels, a change in the insulator's conduction edge over the channel's valence edge was 0.68 eV off (root mean square), where 0.5 was allowed and predicting no change gives 0.70. A change of insulator was 0.69 eV off for electrons, against 0.64, and 0.87 for holes, against 0.92. Without silica, both were about twice as far off as predicting no change. Against internal photoemission, the conduction edges of insulators other than silica lay 0.5 eV too low on silicon, on average, and 0.5 eV too high on germanium. Barriers for holes were 0.7 eV too high on average, and Al₂O₃'s and HfO₂'s on silicon 0.9 to 2.3 eV too high. Nine of the alloy channels weren't compared, SiGe among them. The channel's gap, which the barrier for electrons subtracts, is unchecked, as are the density, the permittivity and the bonds.", "properties": {}}, "caveats": ["The potential feels no long-range field, and it sets where the ions near the interface end up, and so the interface's dipole. Melting eight pairs again in r²SCAN moved their mean barriers by up to 0.7 eV, and the standard errors leave that out.", "A stack has a gap if r²SCAN gives it over 0.3 eV at its one k-point. The others are averaged in, and the mean is unsound if they are the majority.", "By our own rule, a cell is partly crystallised if its cations' strongest Bragg peak is over half a perfect crystal's. Glassy ones have 0.15 to 0.4 of it, and some lie between.", "The hybrid's gaps of these glasses can miss those of real films by about 2 eV either way. Silica's is 9.9 eV against a measured 8.9 (Afanas'ev and Stesmans, 2000)."], "this_stack": {"electron_barrier_ev": 1.066, "hole_barrier_ev": 2.237, "r2scan_gap_at_one_k_point_ev": 1.025}, "mean_of_all_stacks": {"electron_barrier_ev": 1.463, "hole_barrier_ev": 1.841, "percent_with_a_gap": 70.0}, "partly_crystallised": false, "strongest_bragg_peak_of_the_cations": 0.174, "mean_atom_of_the_channel_faces": {"bonds_to_insulator_anions": 2.0, "bonds_to_insulator_cations": 0.312, "bonds_along_the_face": 0.0, "share_with_under_four_bonds": 0.0}, "largest_force_left_ev_angstrom": 0.133, "quench_ps": 13.8, "structure_from_learned_potential": {"lattice_angstrom": [[11.106, 0.0, 0.0], [0.0, 11.106, 0.0], [0.0, 0.0, 32.415]], "sites_fractional": [["Si", 0.032, 0.0164, 0.434], ["Ge", 0.2505, 0.2306, 0.4287], ["Si", 0.0187, 0.5271, 0.4341], ["Ge", 0.2137, 0.7455, 0.4338], ["Si", 0.5146, 0.0231, 0.4241], ["Ge", 0.7258, 0.2449, 0.4242], ["Si", 0.5196, 0.5195, 0.433], ["Ge", 0.7312, 0.7241, 0.4235], ["Si", 0.1214, 0.3802, 0.3923], ["Ge", 0.377, 0.123, 0.3798], ["Si", 0.1143, 0.877, 0.3854], ["Ge", 0.3723, 0.6306, 0.3929], ["Si", 0.6108, 0.3838, 0.3834], ["Ge", 0.8869, 0.1249, 0.3907], ["Si", 0.6231, 0.8783, 0.3857], ["Ge", 0.8843, 0.6175, 0.384], ["Si", 0.0052, 0.254, 0.3458], ["Ge", 0.2426, 0.996, 0.3417], ["Si", 0.0007, 0.7495, 0.3422], ["Ge", 0.2489, 0.5025, 0.3468], ["Si", 0.5022, 0.2512, 0.3408], ["Ge", 0.7526, 0.0031, 0.3444], ["Si", 0.4984, 0.7493, 0.3451], ["Ge", 0.7472, 0.5005, 0.3422], ["Si", 0.1223, 0.125, 0.2998], ["Ge", 0.3778, 0.375, 0.2998], ["Si", 0.1223, 0.625, 0.2998], ["Ge", 0.3778, 0.875, 0.2998], ["Si", 0.6223, 0.125, 0.2998], ["Ge", 0.8778, 0.375, 0.2998], ["Si", 0.6223, 0.625, 0.2998], ["Ge", 0.8778, 0.875, 0.2998], ["Si", 0.0027, 0.0, 0.257], ["Ge", 0.2472, 0.25, 0.257], ["Si", 0.0027, 0.5, 0.257], ["Ge", 0.2472, 0.75, 0.257], ["Si", 0.5027, 0.0, 0.257], ["Ge", 0.7472, 0.25, 0.257], ["Si", 0.5027, 0.5, 0.257], ["Ge", 0.7472, 0.75, 0.257], ["Si", 0.1223, 0.375, 0.2141], ["Ge", 0.3778, 0.125, 0.2141], ["Si", 0.1223, 0.875, 0.2141], ["Ge", 0.3778, 0.625, 0.2141], ["Si", 0.6223, 0.375, 0.2141], ["Ge", 0.8778, 0.125, 0.2141], ["Si", 0.6223, 0.875, 0.2141], ["Ge", 0.8778, 0.625, 0.2141], ["Si", 0.0027, 0.25, 0.1713], ["Ge", 0.2472, 0.0, 0.1713], ["Si", 0.0027, 0.75, 0.1713], ["Ge", 0.2472, 0.5, 0.1713], ["Si", 0.5027, 0.25, 0.1713], ["Ge", 0.7472, 0.0, 0.1713], ["Si", 0.5027, 0.75, 0.1713], ["Ge", 0.7472, 0.5, 0.1713], ["Si", 0.1223, 0.125, 0.1285], ["Ge", 0.3778, 0.375, 0.1285], ["Si", 0.1223, 0.625, 0.1285], ["Ge", 0.3778, 0.875, 0.1285], ["Si", 0.6223, 0.125, 0.1285], ["Ge", 0.8778, 0.375, 0.1285], ["Si", 0.6223, 0.625, 0.1285], ["Ge", 0.8778, 0.875, 0.1285], ["Si", 0.008, 0.9961, 0.0856], ["Ge", 0.2523, 0.2436, 0.0879], ["Si", 0.0033, 0.4997, 0.0846], ["Ge", 0.252, 0.7456, 0.0859], ["Si", 0.5071, 0.9988, 0.0838], ["Ge", 0.7468, 0.2502, 0.0835], ["Si", 0.5111, 0.4943, 0.0865], ["Ge", 0.7462, 0.7498, 0.0839], ["Si", 0.1258, 0.3634, 0.0465], ["Ge", 0.3959, 0.1409, 0.0436], ["Si", 0.1372, 0.8754, 0.0429], ["Ge", 0.3822, 0.6145, 0.0468], ["Si", 0.6296, 0.3815, 0.0389], ["Ge", 0.8788, 0.1176, 0.0435], ["Si", 0.6117, 0.8644, 0.0381], ["Ge", 0.8845, 0.6302, 0.041], ["Si", 0.0264, 0.2218, 0.0041], ["Ge", 0.2568, 0.0232, 0.0033], ["Si", 0.0031, 0.7696, 0.0005], ["Ge", 0.2738, 0.4666, 0.006], ["Si", 0.4858, 0.2865, 0.9953], ["Ge", 0.7699, 0.9709, 0.9997], ["Si", 0.5001, 0.7135, 0.9969], ["Ge", 0.7336, 0.5351, 0.9961], ["Mg", 0.2812, 0.197, 0.8491], ["O", 0.2633, 0.342, 0.812], ["Mg", 0.5467, 0.7999, 0.5858], ["Mg", 0.5731, 0.8165, 0.8218], ["O", 0.5355, 0.3343, 0.6624], ["Mg", 0.5399, 0.0709, 0.8426], ["O", 0.1884, 0.8424, 0.5667], ["Mg", 0.9368, 0.6414, 0.9146], ["O", 0.7958, 0.7693, 0.9165], ["Mg", 0.85, 0.3701, 0.7266], ["O", 0.2212, 0.0708, 0.5382], ["O", 0.4749, 0.4484, 0.4755], ["Mg", 0.545, 0.997, 0.5172], ["Mg", 0.8538, 0.424, 0.8969], ["O", 0.2836, 0.489, 0.6407], ["O", 0.0254, 0.4964, 0.8989], ["O", 0.3838, 0.1938, 0.6034], ["Mg", 0.6157, 0.5474, 0.8476], ["Mg", 0.0556, 0.9409, 0.8541], ["Mg", 0.2153, 0.6583, 0.9299], ["N", 0.38, 0.378, 0.9734], ["Mg", 0.4244, 0.8277, 0.9072], ["Mg", 0.4715, 0.6376, 0.762], ["Mg", 0.8432, 0.9058, 0.5059], ["O", 0.8151, 0.5194, 0.9483], ["O", 0.7467, 0.5672, 0.5367], ["O", 0.9445, 0.7865, 0.5404], ["Mg", 0.9279, 0.8844, 0.9271], ["Mg", 0.0913, 0.3954, 0.9401], ["N", 0.6267, 0.6169, 0.4458], ["O", 0.251, 0.8357, 0.4784], ["Mg", 0.4311, 0.533, 0.5293], ["N", 0.5363, 0.703, 0.8756], ["Mg", 0.2926, 0.9733, 0.5848], ["O", 0.1471, 0.8546, 0.8051], ["Mg", 0.2931, 0.9184, 0.8342], ["O", 0.9841, 0.8116, 0.6359], ["Mg", 0.8595, 0.1531, 0.9326], ["Mg", 0.9732, 0.2433, 0.6771], ["Mg", 0.0621, 0.7388, 0.5869], ["Mg", 0.153, 0.4816, 0.572], ["Mg", 0.1248, 0.7099, 0.8396], ["O", 0.3392, 0.218, 0.4748], ["Mg", 0.286, 0.5799, 0.6964], ["O", 0.0036, 0.5705, 0.5895], ["Mg", 0.7634, 0.788, 0.7384], ["O", 0.4977, 0.4774, 0.5828], ["O", 0.324, 0.6536, 0.7962], ["O", 0.3162, 0.4406, 0.7325], ["O", 0.1394, 0.6482, 0.7214], ["Mg", 0.1649, 0.0953, 0.9244], ["O", 0.523, 0.9719, 0.8971], ["Mg", 0.8014, 0.7463, 0.6531], ["O", 0.1741, 0.5268, 0.9689], ["Mg", 0.784, 0.9748, 0.5882], ["O", 0.5305, 0.1799, 0.5305], ["O", 0.8856, 0.7016, 0.7052], ["O", 0.857, 0.5071, 0.7624], ["O", 0.3157, 0.531, 0.8959], ["O", 0.035, 0.307, 0.6199], ["Mg", 0.4499, 0.3346, 0.8142], ["O", 0.6377, 0.7095, 0.7755], ["Mg", 0.0697, 0.9559, 0.5374], ["O", 0.986, 0.0675, 0.6773], ["Mg", 0.6022, 0.2943, 0.906], ["O", 0.7278, 0.8038, 0.5964], ["O", 0.4938, 0.7093, 0.5333], ["Mg", 0.1208, 0.415, 0.8539], ["Mg", 0.2358, 0.7684, 0.7563], ["Mg", 0.6038, 0.9805, 0.6754], ["Mg", 0.2352, 0.506, 0.7824], ["N", 0.4502, 0.2289, 0.8719], ["O", 0.1316, 0.1273, 0.9866], ["O", 0.4573, 0.229, 0.7592], ["O", 0.0039, 0.426, 0.6911], ["Mg", 0.6429, 0.2086, 0.7566], ["Mg", 0.6918, 0.6245, 0.9152], ["O", 0.431, 0.0098, 0.6917], ["O", 0.6788, 0.0973, 0.7119], ["O", 0.6662, 0.079, 0.6243], ["Mg", 0.5299, 0.1121, 0.5883], ["O", 0.7617, 0.0102, 0.946], ["O", 0.1602, 0.8962, 0.7181], ["O", 0.872, 0.9262, 0.7551], ["O", 0.7629, 0.5556, 0.6293], ["Mg", 0.3315, 0.2161, 0.5401], ["Mg", 0.372, 0.646, 0.8537], ["O", 0.8118, 0.3107, 0.6545], ["N", 0.6061, 0.6246, 0.9747], ["O", 0.9686, 0.0588, 0.8187], ["O", 0.7896, 0.7671, 0.4746], ["Mg", 0.1045, 0.2002, 0.5734], ["Mg", 0.0384, 0.9801, 0.6289], ["Mg", 0.8516, 0.0575, 0.7161], ["Mg", 0.3413, 0.1298, 0.6569], ["Mg", 0.2715, 0.2658, 0.7484], ["Mg", 0.8206, 0.747, 0.8536], ["Mg", 0.9845, 0.5714, 0.7278], ["O", 0.7187, 0.008, 0.5293], ["O", 0.4382, 0.7486, 0.6318], ["Mg", 0.0334, 0.1704, 0.8637], ["O", 0.9692, 0.276, 0.9614], ["O", 0.179, 0.2766, 0.8991], ["O", 0.1955, 0.052, 0.863], ["Mg", 0.6811, 0.5307, 0.7611], ["Mg", 0.6681, 0.2162, 0.6663], ["O", 0.1561, 0.1256, 0.7606], ["O", 0.3995, 0.7328, 0.9591], ["Mg", 0.1496, 0.0683, 0.7012], ["O", 0.3069, 0.0164, 0.9503], ["Mg", 0.9207, 0.4976, 0.818], ["Mg", 0.3035, 0.7555, 0.5301], ["O", 0.6898, 0.144, 0.8102], ["O", 0.676, 0.3637, 0.7293], ["O", 0.7728, 0.2608, 0.8962], ["Mg", 0.4481, 0.101, 0.9249], ["Mg", 0.6784, 0.8964, 0.9025], ["O", 0.9863, 0.9715, 0.4788], ["Mg", 0.3184, 0.8726, 0.6781], ["O", 0.2657, 0.7754, 0.8788], ["O", 0.9055, 0.879, 0.9897], ["Mg", 0.4152, 0.3633, 0.6199], ["N", 0.959, 0.0682, 0.5787], ["O", 0.9327, 0.4949, 0.4737], ["Mg", 0.47, 0.5698, 0.9277], ["Mg", 0.4383, 0.0441, 0.7525], ["N", 0.4493, 0.953, 0.8049], ["Mg", 0.0394, 0.7824, 0.6933], ["Mg", 0.0136, 0.2096, 0.7832], ["Mg", 0.5127, 0.2704, 0.4779], ["Mg", 0.1627, 0.3749, 0.6621], ["Mg", 0.8357, 0.6676, 0.5759], ["O", 0.4664, 0.9539, 0.5694], ["O", 0.0492, 0.7403, 0.9533], ["O", 0.7222, 0.2962, 0.4771], ["O", 0.6689, 0.8227, 0.6865], ["Mg", 0.2814, 0.016, 0.482], ["O", 0.9075, 0.2142, 0.7367], ["O", 0.5599, 0.5605, 0.7093], ["O", 0.5996, 0.14, 0.4392], ["Mg", 0.6764, 0.4657, 0.5813], ["N", 0.9685, 0.3159, 0.8333], ["Mg", 0.489, 0.3882, 0.7215], ["O", 0.5496, 0.2096, 0.9584], ["Mg", 0.3762, 0.6036, 0.6055], ["O", 0.5394, 0.4788, 0.7972], ["O", 0.2093, 0.3295, 0.5545], ["N", 0.7978, 0.5662, 0.8589], ["O", 0.1546, 0.098, 0.444], ["O", 0.993, 0.0479, 0.9081], ["Mg", 0.9496, 0.6774, 0.4926], ["O", 0.7264, 0.8928, 0.8425], ["O", 0.0927, 0.553, 0.8142], ["Mg", 0.9254, 0.4627, 0.6339], ["Mg", 0.8725, 0.2292, 0.6006], ["Mg", 0.8102, 0.4239, 0.5086], ["O", 0.4541, 0.9777, 0.4669], ["O", 0.7752, 0.3208, 0.5601], ["Mg", 0.0577, 0.9636, 0.7694], ["Mg", 0.347, 0.3606, 0.9089], ["O", 0.9902, 0.7858, 0.8712], ["O", 0.2253, 0.9966, 0.6413], ["N", 0.0974, 0.6448, 0.4536], ["Mg", 0.6646, 0.4615, 0.6718], ["O", 0.2792, 0.5957, 0.5542], ["Mg", 0.7142, 0.1877, 0.526], ["Mg", 0.8041, 0.0016, 0.8052], ["O", 0.5827, 0.4627, 0.9009], ["Mg", 0.8033, 0.2457, 0.8378], ["Mg", 0.5282, 0.7171, 0.6833], ["O", 0.2263, 0.2281, 0.6874], ["Mg", 0.6472, 0.675, 0.5042], ["O", 0.3749, 0.7329, 0.7151]]}, "structure_after_r2scan": {"lattice_angstrom": [[11.106, 0.0, 0.0], [0.0, 11.106, 0.0], [0.0, 0.0, 32.415]], "sites_fractional": [["Si", 0.0266, 0.015, 0.4317], ["Ge", 0.2456, 0.2277, 0.4266], ["Si", 0.016, 0.526, 0.4341], ["Ge", 0.2097, 0.7456, 0.4324], ["Si", 0.5112, 0.021, 0.423], ["Ge", 0.7223, 0.2422, 0.423], ["Si", 0.5172, 0.5171, 0.4318], ["Ge", 0.7278, 0.7223, 0.4224], ["Si", 0.1193, 0.379, 0.3924], ["Ge", 0.3747, 0.1216, 0.3789], ["Si", 0.1115, 0.8749, 0.3845], ["Ge", 0.3695, 0.6297, 0.3931], ["Si", 0.6097, 0.3813, 0.3829], ["Ge", 0.8831, 0.1255, 0.39], ["Si", 0.6213, 0.876, 0.3852], ["Ge", 0.8825, 0.6166, 0.384], ["Si", 0.0037, 0.2532, 0.3453], ["Ge", 0.2403, 0.9937, 0.3409], ["Si", 0.9982, 0.7477, 0.3415], ["Ge", 0.2475, 0.5016, 0.3463], ["Si", 0.501, 0.25, 0.3401], ["Ge", 0.7505, 0.0013, 0.3439], ["Si", 0.4959, 0.7477, 0.3446], ["Ge", 0.7459, 0.4989, 0.3417], ["Si", 0.1223, 0.125, 0.2998], ["Ge", 0.3778, 0.375, 0.2998], ["Si", 0.1223, 0.625, 0.2998], ["Ge", 0.3778, 0.875, 0.2998], ["Si", 0.6223, 0.125, 0.2998], ["Ge", 0.8778, 0.375, 0.2998], ["Si", 0.6223, 0.625, 0.2998], ["Ge", 0.8778, 0.875, 0.2998], ["Si", 0.0027, 0.0, 0.257], ["Ge", 0.2472, 0.25, 0.257], ["Si", 0.0027, 0.5, 0.257], ["Ge", 0.2472, 0.75, 0.257], ["Si", 0.5027, 0.0, 0.257], ["Ge", 0.7472, 0.25, 0.257], ["Si", 0.5027, 0.5, 0.257], ["Ge", 0.7472, 0.75, 0.257], ["Si", 0.1223, 0.375, 0.2141], ["Ge", 0.3778, 0.125, 0.2141], ["Si", 0.1223, 0.875, 0.2141], ["Ge", 0.3778, 0.625, 0.2141], ["Si", 0.6223, 0.375, 0.2141], ["Ge", 0.8778, 0.125, 0.2141], ["Si", 0.6223, 0.875, 0.2141], ["Ge", 0.8778, 0.625, 0.2141], ["Si", 0.0027, 0.25, 0.1713], ["Ge", 0.2472, 0.0, 0.1713], ["Si", 0.0027, 0.75, 0.1713], ["Ge", 0.2472, 0.5, 0.1713], ["Si", 0.5027, 0.25, 0.1713], ["Ge", 0.7472, 0.0, 0.1713], ["Si", 0.5027, 0.75, 0.1713], ["Ge", 0.7472, 0.5, 0.1713], ["Si", 0.1223, 0.125, 0.1285], ["Ge", 0.3778, 0.375, 0.1285], ["Si", 0.1223, 0.625, 0.1285], ["Ge", 0.3778, 0.875, 0.1285], ["Si", 0.6223, 0.125, 0.1285], ["Ge", 0.8778, 0.375, 0.1285], ["Si", 0.6223, 0.625, 0.1285], ["Ge", 0.8778, 0.875, 0.1285], ["Si", 0.0066, 0.997, 0.0853], ["Ge", 0.2518, 0.2436, 0.0878], ["Si", 0.0024, 0.4999, 0.0848], ["Ge", 0.2511, 0.7466, 0.086], ["Si", 0.5058, 0.9997, 0.0841], ["Ge", 0.7458, 0.2515, 0.0839], ["Si", 0.5092, 0.4965, 0.0863], ["Ge", 0.7475, 0.7492, 0.0839], ["Si", 0.125, 0.3651, 0.0465], ["Ge", 0.3952, 0.141, 0.0428], ["Si", 0.1354, 0.8751, 0.0419], ["Ge", 0.3816, 0.6178, 0.0458], ["Si", 0.628, 0.3819, 0.0388], ["Ge", 0.8772, 0.1211, 0.0431], ["Si", 0.6118, 0.8654, 0.0384], ["Ge", 0.8848, 0.629, 0.0403], ["Si", 0.0241, 0.225, 0.0038], ["Ge", 0.2531, 0.0254, 0.003], ["Si", 0.9982, 0.772, 0.0], ["Ge", 0.2739, 0.4669, 0.0059], ["Si", 0.4846, 0.2875, 0.9953], ["Ge", 0.767, 0.9737, 0.0002], ["Si", 0.5046, 0.7165, 0.997], ["Ge", 0.7336, 0.5337, 0.9957], ["Mg", 0.2757, 0.2043, 0.8495], ["O", 0.2564, 0.3477, 0.8115], ["Mg", 0.5377, 0.8016, 0.5839], ["Mg", 0.564, 0.8234, 0.8205], ["O", 0.5276, 0.3385, 0.661], ["Mg", 0.5321, 0.0765, 0.8421], ["O", 0.1819, 0.8398, 0.5651], ["Mg", 0.9277, 0.6472, 0.9136], ["O", 0.7872, 0.7706, 0.9159], ["Mg", 0.8401, 0.3758, 0.7248], ["O", 0.2127, 0.0701, 0.5367], ["O", 0.4721, 0.4474, 0.4745], ["Mg", 0.5383, 0.9983, 0.5163], ["Mg", 0.8569, 0.4257, 0.8949], ["O", 0.2782, 0.491, 0.6402], ["O", 0.0361, 0.5138, 0.8995], ["O", 0.3735, 0.2003, 0.6011], ["Mg", 0.6087, 0.5549, 0.8468], ["Mg", 0.047, 0.9479, 0.8538], ["Mg", 0.1886, 0.644, 0.9244], ["N", 0.3766, 0.376, 0.9736], ["Mg", 0.4092, 0.8366, 0.9072], ["Mg", 0.4633, 0.6445, 0.7599], ["Mg", 0.8369, 0.908, 0.5041], ["O", 0.8146, 0.5176, 0.9473], ["O", 0.7361, 0.5675, 0.5352], ["O", 0.9374, 0.7883, 0.5389], ["Mg", 0.916, 0.8898, 0.9264], ["Mg", 0.0893, 0.3983, 0.94], ["N", 0.6245, 0.6142, 0.4445], ["O", 0.2456, 0.8369, 0.4768], ["Mg", 0.4269, 0.535, 0.527], ["N", 0.5275, 0.7117, 0.8747], ["Mg", 0.2838, 0.9719, 0.5831], ["O", 0.1376, 0.8617, 0.8035], ["Mg", 0.2849, 0.9256, 0.8316], ["O", 0.975, 0.8153, 0.6343], ["Mg", 0.8517, 0.156, 0.9331], ["Mg", 0.962, 0.2482, 0.676], ["Mg", 0.0526, 0.741, 0.5858], ["Mg", 0.1379, 0.4853, 0.5626], ["Mg", 0.1145, 0.7172, 0.8377], ["O", 0.3324, 0.2169, 0.4733], ["Mg", 0.2756, 0.5832, 0.6948], ["O", 0.9946, 0.5713, 0.5864], ["Mg", 0.7529, 0.7945, 0.7368], ["O", 0.4894, 0.4786, 0.5809], ["O", 0.3163, 0.6612, 0.7943], ["O", 0.3092, 0.4468, 0.732], ["O", 0.129, 0.6546, 0.7189], ["Mg", 0.1597, 0.0985, 0.9239], ["O", 0.5138, 0.977, 0.8963], ["Mg", 0.7906, 0.7481, 0.6513], ["O", 0.1726, 0.5273, 0.9695], ["Mg", 0.7748, 0.9754, 0.5861], ["O", 0.5248, 0.1815, 0.5287], ["O", 0.8747, 0.7076, 0.7038], ["O", 0.8494, 0.5125, 0.7608], ["O", 0.3109, 0.5356, 0.8943], ["O", 0.024, 0.3054, 0.6182], ["Mg", 0.4433, 0.3395, 0.8127], ["O", 0.63, 0.7152, 0.7746], ["Mg", 0.062, 0.9545, 0.5359], ["O", 0.974, 0.0728, 0.676], ["Mg", 0.5984, 0.302, 0.9056], ["O", 0.7188, 0.8046, 0.5944], ["O", 0.4866, 0.7113, 0.5312], ["Mg", 0.1176, 0.4225, 0.8528], ["Mg", 0.2255, 0.7735, 0.7541], ["Mg", 0.5944, 0.9844, 0.6731], ["Mg", 0.2296, 0.5113, 0.7816], ["N", 0.4459, 0.2344, 0.8715], ["O", 0.1283, 0.1295, 0.9865], ["O", 0.45, 0.2349, 0.7576], ["O", 0.9941, 0.4296, 0.6889], ["Mg", 0.637, 0.2154, 0.7553], ["Mg", 0.6897, 0.6201, 0.9155], ["O", 0.422, 0.0143, 0.6892], ["O", 0.6669, 0.1015, 0.7105], ["O", 0.6571, 0.0827, 0.6222], ["Mg", 0.5193, 0.1167, 0.5864], ["O", 0.7566, 0.0098, 0.9461], ["O", 0.1502, 0.9029, 0.7166], ["O", 0.8627, 0.9323, 0.7543], ["O", 0.7548, 0.5576, 0.6275], ["Mg", 0.3184, 0.2192, 0.5381], ["Mg", 0.3639, 0.6539, 0.852], ["O", 0.8017, 0.3128, 0.6531], ["N", 0.6074, 0.6246, 0.9751], ["O", 0.9591, 0.0676, 0.8188], ["O", 0.7843, 0.7677, 0.4735], ["Mg", 0.0913, 0.1988, 0.5708], ["Mg", 0.0266, 0.985, 0.6274], ["Mg", 0.8402, 0.0634, 0.7155], ["Mg", 0.3307, 0.1334, 0.6543], ["Mg", 0.2632, 0.2709, 0.7466], ["Mg", 0.8113, 0.7514, 0.8527], ["Mg", 0.9746, 0.5762, 0.7247], ["O", 0.7116, 0.0086, 0.5274], ["O", 0.4282, 0.7487, 0.6289], ["Mg", 0.0278, 0.1779, 0.864], ["O", 0.9672, 0.2786, 0.9608], ["O", 0.1738, 0.2813, 0.8986], ["O", 0.1893, 0.0579, 0.862], ["Mg", 0.6721, 0.5362, 0.7597], ["Mg", 0.6579, 0.2193, 0.6644], ["O", 0.1429, 0.1346, 0.7586], ["O", 0.4088, 0.7438, 0.9592], ["Mg", 0.1391, 0.0749, 0.6995], ["O", 0.302, 0.019, 0.9497], ["Mg", 0.9139, 0.504, 0.816], ["Mg", 0.2967, 0.7554, 0.5279], ["O", 0.6825, 0.1501, 0.8093], ["O", 0.6669, 0.3706, 0.7281], ["O", 0.7688, 0.2656, 0.8961], ["Mg", 0.444, 0.1074, 0.9247], ["Mg", 0.6639, 0.8918, 0.9021], ["O", 0.9814, 0.9691, 0.4766], ["Mg", 0.3062, 0.8785, 0.677], ["O", 0.2537, 0.7786, 0.8773], ["O", 0.9001, 0.8799, 0.9895], ["Mg", 0.4078, 0.3677, 0.619], ["N", 0.9483, 0.0678, 0.5763], ["O", 0.9311, 0.4959, 0.4744], ["Mg", 0.464, 0.587, 0.9252], ["Mg", 0.4371, 0.0493, 0.75], ["N", 0.4424, 0.9603, 0.8033], ["Mg", 0.0282, 0.7897, 0.6921], ["Mg", 0.0032, 0.2177, 0.783], ["Mg", 0.5059, 0.2687, 0.476], ["Mg", 0.1524, 0.3766, 0.6579], ["Mg", 0.8263, 0.6688, 0.5736], ["O", 0.4581, 0.9569, 0.5683], ["O", 0.0405, 0.7403, 0.9527], ["O", 0.7216, 0.294, 0.4756], ["O", 0.6579, 0.8267, 0.6844], ["Mg", 0.2752, 0.0157, 0.4806], ["O", 0.8947, 0.2199, 0.7368], ["O", 0.5513, 0.5664, 0.7077], ["O", 0.5964, 0.1374, 0.4382], ["Mg", 0.6678, 0.4666, 0.5797], ["N", 0.961, 0.3256, 0.8347], ["Mg", 0.4803, 0.393, 0.7199], ["O", 0.5491, 0.2132, 0.9579], ["Mg", 0.3641, 0.6042, 0.6031], ["O", 0.532, 0.4852, 0.7967], ["O", 0.1902, 0.3287, 0.55], ["N", 0.7938, 0.5693, 0.8589], ["O", 0.1497, 0.0956, 0.442], ["O", 0.9869, 0.0529, 0.9081], ["Mg", 0.9453, 0.6818, 0.4903], ["O", 0.7177, 0.898, 0.8423], ["O", 0.086, 0.5591, 0.8128], ["Mg", 0.9157, 0.4624, 0.6307], ["Mg", 0.8622, 0.2274, 0.5996], ["Mg", 0.802, 0.4262, 0.5067], ["O", 0.4492, 0.9774, 0.4658], ["O", 0.768, 0.3225, 0.5589], ["Mg", 0.0488, 0.9726, 0.7682], ["Mg", 0.3483, 0.368, 0.9087], ["O", 0.9805, 0.7926, 0.87], ["O", 0.2145, 0.0008, 0.6393], ["N", 0.0947, 0.6446, 0.4528], ["Mg", 0.6558, 0.4657, 0.6702], ["O", 0.2719, 0.5937, 0.5505], ["Mg", 0.7083, 0.1881, 0.5247], ["Mg", 0.7958, 0.0063, 0.805], ["O", 0.5733, 0.4702, 0.9006], ["Mg", 0.7961, 0.25, 0.8376], ["Mg", 0.5169, 0.721, 0.6806], ["O", 0.2188, 0.2332, 0.6854], ["Mg", 0.6404, 0.6774, 0.5025], ["O", 0.3647, 0.7383, 0.7129]]}, "definitions": "The barrier for holes is the channel's valence edge less the insulator's, and that for electrons is the insulator's conduction edge less the channel's. By our own rule, the glass's valence edge passes over one filled level for every 20 anions, which in oxides usually puts it 0.2 to 0.7 eV under the highest, and with nitrogen can put it further. Its conduction edge passes over up to as many empty levels that are spread over fewer than ten atoms.", "run_times": ["r²SCAN and HSE06 on the channel's crystal in our DFT code (8 atoms): 40 s on 16 vCPUs (AMD EPYC).", "melt, quench and vibrations of the glass with PET-MAD, 6 runs (133 atoms): 2,557 to 3,021 s each on 4 vCPUs (AMD EPYC).", "r²SCAN relaxation of the glass in our DFT code, 6 runs (133 atoms): 213 to 528 s each on 16 vCPUs (AMD EPYC).", "levels of the glass in our DFT code, once with HSE06 and twice with dielectric-dependent PBE0, 6 runs (133 atoms): 305 to 602 s each on 16 vCPUs (AMD EPYC).", "melt and quench of the insulator on the channel with PET-MAD, 10 runs (261 atoms): 1,072 to 2,346 s each on 16 vCPUs (AMD EPYC, Intel Xeon).", "r²SCAN relaxation of the stack in our DFT code, 10 runs (261 atoms): 134 to 624 s each on 16 vCPUs (AMD EPYC, Intel Xeon)."]}